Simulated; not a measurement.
{"formula": "AlSb", "space_group": "F-43m", "property": "a first look at the phonon spectrum and its stability", "method": {"name": "harmonic phonons in a learned potential, starting from the crystal as relaxed in r²SCAN+rVV10", "program": "the learned potential PET-OMAD", "settings": {"potential": "PET-OMAD"}, "run_in": "PET-OMAD", "by_quantity": ["standard entropy: PET-OMAD, harmonic, on a structure that the potential relaxed and DFT didn't, at 298 K", "heat capacity: PET-OMAD, harmonic, at constant volume, on a structure that the potential relaxed and DFT didn't, at 298 K", "highest phonon at Γ without LO–TO splitting: PET-OMAD, harmonic, on a structure that the potential relaxed and DFT didn't"], "in_general": "The potential, and not DFT, relaxes the crystal. Force constants come from moving each atom in a supercell. A potential has no electric fields or spins, so the LO–TO splitting is missing. In PET-MAD, 14 of 217 non-magnetic crystals known at room temperature have imaginary modes, and nine in ten of the stable ones' entropies lie within 8% of measured ones (CRC Handbook; Robie and Hemingway, 1995). The potential gives the forces, and no DFT is run. Our own scripts relax the crystal, and find the force constants and frequencies at the calculated wavevectors. phonopy interpolates, and the scripts sum over its modes."}, "notes": ["Dispersion: every mode's frequency in cm⁻¹ along three lines from Γ, in the reciprocal axes of the conventional cell, up to the wave that doubles the primitive cell. A point with * is interpolated."], "values": {"has_no_imaginary_phonon_by_a_learned_potential": true, "lowest_optical_phonon_at_Γ_(negative_if_imaginary)_by_a_learned_potential_in_cm⁻¹": 309, "highest_phonon_at_Γ_without_the_LO_shift_by_a_learned_potential_in_cm⁻¹": 309, "lowest_phonon_among_the_waves_that_double_the_cell_(negative_if_imaginary)_by_a_learned_potential_in_cm⁻¹": 52, "most_imaginary_phonon_(negative_or_0_if_there_is_none)_by_a_learned_potential_in_cm⁻¹": 0, "top_of_the_phonon_spectrum_by_a_learned_potential_in_cm⁻¹": 339, "mean_phonon_frequency_by_a_learned_potential_in_cm⁻¹": 195, "ratio_of_the_lowest_phonon_gap's_upper_edge_to_its_lower_(1_if_there_is_no_gap)_by_a_learned_potential": 1.91, "zero-point_energy_by_a_learned_potential_in_meV_per_atom": 36.3, "vibrational_entropy_at_298_K_by_a_learned_potential_in_J/(K·mol_of_atoms)": 32.9, "harmonic_heat_capacity_at_298_K_by_a_learned_potential_in_J/(K·mol_of_atoms)": 22.7}, "structure": {"cell": {"a": 6.159}, "sites": [["Al", "4a", 0, 0, 0], ["Sb", "4c", 0.25, 0.25, 0.25]], "relaxed_in": "r²SCAN+rVV10", "starting_structure": "a measured one from the Crystallography Open Database"}, "notes_on_the_results": {"notes": ["Harmonic phonons in the learned potential PET-OMAD, which learned PBEsol, from moving each atom in a supercell at least 21 Å across. The potential itself relaxed the crystal, to 29.20 Å³ per atom, and every value here is for that structure, which DFT didn't relax. The potential has no electric fields, so a polar insulator's LO–TO splitting is missing, and the top of its spectrum may be too low.", "Stability: no mode is imaginary at the wavevectors that were calculated, and the interpolation finds none between them, though it can miss a weak instability to a uniform strain.", "At Γ the optical modes are at 309 (×3) cm⁻¹. The whole spectrum's top is 339 cm⁻¹.", "On the zone's boundary, where a wave doubles the cell, the lowest mode at each point is 52 cm⁻¹ at L and 68 cm⁻¹ at X. The softest has 83% of its kinetic energy on Sb and 17% on Al, and moves the atoms mostly across the wavevector.", "Branches, with each element's share of their kinetic energy: 3 from 0 to 151 cm⁻¹ (87% Sb, 13% Al); 3 from 288 to 339 cm⁻¹ (87% Al, 13% Sb). The gap between them is 137 cm⁻¹ wide, and the frequency of its upper edge is 1.91 times that of its lower edge.", "The mean frequency is 195 cm⁻¹. By element it is 274 for Al and 117 for Sb. At 298 K the root-mean-square displacement along one axis is 0.106 Å for Al and 0.100 Å for Sb.", "The zero-point energy is 36.3 meV per atom, and the vibrational free energy, with it, is −17 meV per atom at 298 K, −149 at 600 K and −382 at 1000 K. At 298 K the entropy is 32.9 and the heat capacity at constant volume 22.7 J/(K·mol of atoms), which is 91% of 3R. These leave out anharmonicity, thermal expansion and any part of the electrons or spins.", "Along (ζ, 0, 0), ζ = 0: 0 (×3), 309 (×3); ζ = 1/4*: 39 (×2), 54, 304 (×2), 320; ζ = 1/2: 60 (×2), 106, 293 (×2), 332; ζ = 3/4*: 66 (×2), 140, 288 (×2), 335; ζ = 1: 68 (×2), 151, 288 (×2), 339.", "Along (ζ, ζ, 0), ζ = 0: as above; ζ = 1/4: 38, 53, 80, 300, 303, 322; ζ = 1/2: 62, 86, 125, 295, 297, 311; ζ = 3/4: 68, 93, 140, 290, 291, 319; ζ = 1: 68 (×2), 151, 288 (×2), 339.", "Along (ζ, ζ, ζ), ζ = 0: as above; ζ = 1/8*: 28 (×2), 54, 306 (×2), 315; ζ = 1/4*: 44 (×2), 101, 302 (×2), 321; ζ = 3/8*: 50 (×2), 135, 300 (×2), 323; ζ = 1/2: 52 (×2), 146, 300 (×2), 326."]}, "run_times": {"this_calculation": ["The learned potential PET-OMAD, relaxation, and finite-displacement phonons in a supercell (256 atoms, 12 displacements): 16 s on 4 vCPUs (AMD EPYC).", "phonopy, phonon spectrum and thermal properties from given force constants (2 atoms): 2 s on 4 vCPUs (AMD EPYC).", "phonopy, phonon dispersion from given force constants (2 atoms): 1 s on 4 vCPUs (AMD EPYC).", "Together these used 76 vCPU-seconds."]}}